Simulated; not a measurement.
{"formula": "NbAu2", "space_group": "P6/mmm", "property": "electron–phonon coupling and superconductivity", "method": {"name": "An attempt at harmonic phonons and their coupling to the electrons by linear response in r²SCAN, without spin–orbit coupling, and then at the isotropic Eliashberg equations, with an assumed μ* of 0.13, the conventional value (arXiv:cond-mat/9604124), which we take at the phonons' root mean square energy", "program": "dft", "known_error": "In our tests, several metals that have been made had an imaginary phonon in PBEsol, and of the 48 that didn't, three had one in r²SCAN."}, "notes": ["The DFT code relaxed the crystal again in r²SCAN, where its volume is the same. Linear response gave its harmonic phonons and their coupling to the electrons, on a mesh that stands for a supercell 14 Å wide. The electrons' smearing of 0.4 eV, with which the phonons were calculated, can hide a weak charge-density wave. For the sums over the Fermi surface, the phonons and their coupling were interpolated onto a much denser mesh.", "Spin–orbit coupling is left out, which may matter with Au."], "caution": "Some of these results are doubtful; see the notes after them.", "values": {"electron_phonon_coupling_lambda": null, "superconducting_temperature_K": null}, "structure": {"cell": {"a": 4.662, "c": 2.743}, "sites": [["Nb", "1a", 0, 0, 0], ["Au", "2d", "1/3", "2/3", 0.5]], "relaxed_in": "r²SCAN", "starting_structure": "a measured one from the Crystallography Open Database"}, "ground_state": {"method": "r²SCAN", "program": "dft", "energy_above_hull_meV_per_atom": 0, "magnetic_order": "none"}, "notes_on_the_results": {"notes": ["No value is given. In r²SCAN it has an imaginary harmonic phonon, of 9.5i meV at q = (0.5, 0, 0.5) in the reciprocal axes of the cell that is given. The crystal may distort, or be held by its atoms' own motion, or the functional may be wrong. In that phonon, Nb has 100% of the atoms' mean square displacement. That displacement is 100% along c. Of the mean square motion between Nb and its nearest neighbours (Nb), nearly all is along the bonds. There were 2 runs, in which the phonons' mesh, the k-points and the Fermi surface's mesh stood for supercells of the following widths. At 14, 27 and 82 Å, the softest phonons depended much on their interpolation, and λ was 0.31. At 16, 33 and 99 Å, a calculated phonon was imaginary, at 9.5i meV. The last run that gave numbers is the one at 14, 27 and 82 Å.", "The run's numbers follow all the same. They may be far off.", "Coupling: λ = 0.31, with 0.28 states per eV per atom at r²SCAN's Fermi level. The phonons that couple have a logarithmic mean of 13.6 meV and a root mean square of 15.6 meV, so λ⟨ω²⟩ = 76 meV². That product goes inversely as the mass of the atoms that move, so it weighs light atoms most, and compares the strength of scattering only between crystals of like masses. The highest phonon is 26.7 meV.", "Phonons under 14.4 meV give half of λ. By wavevector, the 18% of the zone that couples most strongly gives half. The three lowest of the 9 branches give 52%. By the atoms that move, Nb gives 0.21 and Au gives 0.10.", "Transition: the isotropic Eliashberg equations give none down to 0.1 K with an assumed repulsion of μ* = 0.13, and 0.11 K with 0.10. The anisotropic equations, which let the gap vary over the Fermi surface as it can in a clean crystal, and follow the density of states away from the Fermi level, give 1.5 K. So large a difference may rest on the coupling between a few states, which the mesh may not resolve.", "The coupling makes the electrons 1 + λ = 1.31 times as heavy, and with that their heat capacity over the temperature is γ = 2.56 mJ/(mol K²) per formula unit. The bands alone give a plasma energy of E = 4.7 eV and a Fermi speed of v = 0.72 × 10⁶ m/s, in the mean over directions. With no isotropic transition, no gap, penetration depth or coherence length is given.", "With an eighth of the points on the mesh for the Fermi surface, λ comes out 11% lower. That is usually mostly the coarser mesh's own error, and no error bar. The full mesh's density of states is within 3% of the converged one. These numbers are from the run at 14, 27 and 82 Å. The phonons were calculated directly at none of the wavevectors that would double the primitive cell, so an instability there could be missed. Correcting the interpolated phonons on a finer mesh of k-points moves λ by an estimated 43%, so it is rougher than usual.", "The remaining notes are on the crystal's structure and ground state.", "Learned potentials relaxed some other structures of this formula and put them higher, and DFT didn't calculate them, so one may still be lower."]}, "run_times": {"this_property": ["r²SCAN single point (3 atoms, 225 k-points): 4 s on 4 vCPUs (Intel Xeon).", "r²SCAN relaxation, 2 runs (3 atoms): 10 s (896 k-points, 3 steps) and 15 s (4,704 k-points, 4 steps) on 4 vCPUs (Intel Xeon).", "r²SCAN DFPT electron–phonon coupling with its ground state, Boltzmann resistivity and Eliashberg equations (3 atoms, 360 k-points, 45-point q-mesh, 9,720-point fine k- and q-mesh): 3.6 min on 16 vCPUs (Intel Xeon).", "r²SCAN DFPT electron–phonon coupling with its ground state, Boltzmann resistivity and Eliashberg equations, stopped early after an imaginary phonon (3 atoms, 768 k-points, 96-point q-mesh): 31 s on 60 vCPUs (AMD EPYC).", "Together these used 90 vCPU-minutes."]}}